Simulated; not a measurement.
{"material": "amorphous Si₃₉H₃₅C₂₆ at 1.929 g/cm³", "family": "covalent amorphous films", "design": {"base": "C", "second": "H", "second_percent": 35, "third": "Si", "third_percent": 39, "fourth": null, "fourth_percent": 0, "packing": 86}, "nominal_atomic_percent": {"C": 26.0, "H": 35.0, "Si": 39.0}, "method": "One cell of this glass, which learned potentials quenched from the melt and DFT then relaxed. One cell's values scatter about the glass's. Springs hindered gas molecules from forming while it was hot, and where there is Si they also hinder any O from bonding to C or H. The density is an input. So fast a quench leaves far more dangling bonds than a real film has, and the composition may really crystallise or unmix. VASP then calculated the cells in r²SCAN+rVV10 at one k-point, without spin. A cell counts as relaxed if no force is over 0.15 eV/Å. A learned potential proposes how the ions follow a strain or a field, and directions in which it slides are pinned. That can leave one cell's modulus a fifth too high. The moduli are Voigt's averages, an upper bound. Neighbours are counted within 0.4 Å of the sum of their covalent radii but not across four-membered rings, and their means are over the atoms other than hydrogen. The mean bond length averages each kind of bond's median, and leaves out bonds to hydrogen. The formation energy is from the elements' crystals and molecules, whose runs had their own cutoff and k-meshes, with no correction. The electrons' responses are plain r²SCAN's. The spectrum is of independent electrons on a finer mesh, with the empty bands raised by HSE06's shift. The index is at 633 nm, from ε∞ in a finite field, with that spectrum's dispersion. A defect's absorption can pull a cell's index below √ε∞.", "check_against_measurements": {"summary": "Against measurements on deposited films, at their measured densities, this method's mean error, and its root-mean-square error in a change, were: Young's modulus 15% high and 31% (9 cases, and 4 with no value); index 31% high and 76% (10 cases, and 7 with no value); dielectric constant κ 4% low and 23% (13 cases, and 1 with no value). Over amorphous materials of all sorts, they were 1% high and 2% for 50 bond lengths, and 1% high and 13% for 53 coordination numbers. The index did no better than predicting no change. No formation energy or thermal conductivity was compared.", "properties": {"Young's modulus": {"bar": "missed, with an error in a change of 31%, against a bar of 22% and 143% for predicting no change", "least_change_taken_as_resolved": "37%"}, "dielectric constant κ": {"bar": "missed, with an error in a change of 23%, against a bar of 15% and 40% for predicting no change", "least_change_taken_as_resolved": "27%"}, "mean bond length": {"bar": "missed, with an error in a change of 2.7% among films, against a bar of 2% and 22% for predicting no change", "least_change_taken_as_resolved": "4%"}, "mean coordination number": {"bar": "missed, with an error in a change of 13% (15% among films), against a bar of 10% and 69% for predicting no change", "least_change_taken_as_resolved": "17%"}}, "failed": {"refractive index": "an error in a change of 76%, against a bar of 3.5% and 18% for predicting no change"}}, "caution": "Some of these results are doubtful; see the notes after them.", "atoms_in_the_cell": {"C": 34, "H": 46, "Si": 51}, "density_g_per_cm3": 1.929, "youngs_modulus_gpa": 77.079, "mean_coordination": 3.953, "mean_bond_length_angstrom": 1.939, "formation_energy_ev_per_atom": 0.084, "pressure_gpa": -0.954, "static_dielectric_constant": 7.623, "refractive_index": 2.262, "bulk_modulus_gpa": 40.423, "shear_modulus_gpa": 32.6, "electronic_dielectric_constant": 5.217, "hse06_gap_between_levels_at_gamma_ev": 0.785, "failures": [], "structure_from_the_learned_potential": {"cubic_cell_side_angstrom": 11.755, "positions_angstrom": {"C": [[1.64, 4.192, 9.543], [0.036, 6.296, 11.142], [2.403, 7.098, 8.66], [9.704, 4.31, 10.12], [9.037, 5.118, 7.461], [6.517, 6.514, 8.614], [4.291, 4.449, 8.173], [8.241, 7.865, 2.666], [9.078, 1.834, 10.924], [4.719, 9.386, 8.692], [3.941, 8.036, 11.328], [11.517, 6.164, 8.209], [9.035, 2.129, 7.98], [6.949, 9.019, 10.613], [8.522, 4.965, 3.625], [9.564, 2.611, 5.007], [0.034, 1.854, 9.543], [11.579, 3.384, 6.769], [6.895, 6.553, 0.013], [11.479, 3.285, 0.561], [7.212, 7.181, 5.557], [4.511, 4.981, 10.909], [8.94, 2.142, 2.067], [6.864, 4.182, 6.357], [7.371, 9.192, 7.768], [11.454, 0.515, 0.221], [9.566, 5.366, 1.222], [9.232, 7.348, 9.615], [7.033, 0.178, 9.455], [6.84, 3.487, 9.366], [7.174, 3.6, 0.62], [4.219, 5.868, 5.869], [9.565, 8.4, 0.43], [5.476, 8.977, 1.649]], "H": [[7.32, 10.469, 3.188], [6.183, 6.3, 3.29], [2.929, 9.632, 6.592], [1.968, 5.079, 6.983], [4.771, 8.304, 4.706], [9.984, 9.716, 8.521], [3.062, 11.5, 8.088], [8.865, 9.497, 5.381], [3.842, 4.909, 3.33], [5.27, 1.697, 10.785], [10.454, 0.434, 3.609], [2.748, 2.783, 4.071], [7.129, 0.624, 6.779], [4.376, 3.06, 5.698], [3.368, 10.601, 0.653], [2.241, 9.508, 9.811], [10.902, 0.717, 6.551], [7.046, 2.775, 4.099], [1.844, 5.183, 4.62], [0.346, 2.097, 4.321], [1.118, 7.455, 6.151], [10.175, 11.286, 9.606], [10.569, 10.374, 2.028], [6.16, 1.448, 2.208], [4.825, 11.118, 6.515], [2.997, 7.112, 3.734], [5.414, 5.031, 1.818], [3.597, 3.066, 1.816], [2.145, 2.17, 7.716], [10.945, 5.798, 5.551], [9.659, 7.972, 6.987], [6.521, 9.818, 5.21], [0.787, 10.914, 9.787], [0.943, 11.234, 2.546], [2.144, 1.98, 11.519], [0.648, 9.726, 0.67], [1.201, 3.869, 10.493], [8.125, 0.467, 4.097], [3.995, 6.288, 1.517], [5.001, 1.626, 8.342], [11.486, 8.837, 10.22], [0.407, 8.961, 7.883], [3.528, 2.426, 9.982], [9.055, 11.259, 7.553], [2.003, 1.354, 2.311], [2.7, 8.771, 2.028]], "Si": [[10.62, 7.798, 10.82], [1.115, 6.287, 0.962], [7.557, 9.031, 5.915], [3.861, 10.446, 7.418], [5.945, 1.748, 9.473], [10.013, 8.401, 2.235], [0.101, 10.907, 1.379], [0.862, 7.577, 7.611], [8.088, 3.457, 10.764], [11.335, 3.292, 4.812], [10.834, 5.098, 6.855], [9.267, 1.325, 3.702], [7.22, 1.768, 1.21], [3.466, 6.342, 0.134], [8.074, 0.526, 7.927], [10.045, 2.502, 9.527], [3.183, 5.782, 7.479], [8.191, 9.748, 0.1], [0.592, 4.123, 1.989], [3.778, 9.228, 1.104], [4.99, 4.19, 6.434], [3.456, 3.869, 9.741], [8.455, 6.907, 1.01], [0.163, 7.347, 3.085], [3.182, 5.777, 4.332], [5.921, 4.952, 0.443], [9.098, 8.591, 8.221], [11.441, 0.082, 10.117], [9.816, 5.772, 8.968], [7.948, 0.348, 11.132], [0.974, 2.898, 8.255], [7.925, 3.609, 7.808], [8.465, 4.03, 1.935], [10.251, 2.05, 6.628], [0.681, 2.019, 11.355], [1.036, 5.939, 9.521], [7.455, 7.266, 10.093], [10.359, 5.478, 2.973], [10.674, 4.823, 11.599], [5.307, 7.365, 5.718], [7.104, 9.38, 2.204], [6.445, 10.104, 9.21], [7.969, 3.672, 4.855], [3.323, 8.506, 9.647], [2.405, 2.742, 2.637], [7.548, 6.589, 3.808], [5.619, 5.021, 9.302], [7.491, 5.925, 6.918], [5.77, 8.156, 0.066], [5.794, 8.101, 7.842], [10.167, 1.878, 0.68]]}}, "structure_relaxed_by_dft": {"cubic_cell_side_angstrom": 11.755, "positions_angstrom": {"C": [[1.65, 4.167, 9.539], [0.066, 6.293, 11.119], [2.399, 7.102, 8.66], [9.721, 4.311, 10.102], [9.053, 5.107, 7.449], [6.529, 6.518, 8.614], [4.289, 4.435, 8.178], [8.245, 7.874, 2.665], [9.08, 1.843, 10.921], [4.71, 9.388, 8.698], [3.924, 8.054, 11.344], [11.527, 6.153, 8.18], [9.035, 2.119, 7.987], [6.953, 9.029, 10.625], [8.545, 4.984, 3.609], [9.606, 2.628, 4.993], [0.046, 1.838, 9.559], [11.612, 3.343, 6.774], [6.867, 6.552, 0.018], [11.47, 3.293, 0.59], [7.213, 7.192, 5.561], [4.494, 4.985, 10.916], [8.914, 2.136, 2.058], [6.867, 4.194, 6.353], [7.361, 9.199, 7.775], [11.428, 0.517, 0.235], [9.565, 5.374, 1.192], [9.242, 7.352, 9.612], [7.027, 0.186, 9.456], [6.839, 3.497, 9.365], [7.171, 3.605, 0.61], [4.214, 5.86, 5.877], [9.585, 8.394, 0.42], [5.484, 8.995, 1.649]], "H": [[7.368, 10.467, 3.2], [6.192, 6.279, 3.27], [2.9, 9.596, 6.603], [1.965, 5.071, 7.002], [4.786, 8.28, 4.686], [9.968, 9.741, 8.525], [3.047, 11.488, 8.087], [8.848, 9.524, 5.378], [3.857, 4.925, 3.316], [5.274, 1.708, 10.786], [10.446, 0.436, 3.606], [2.804, 2.762, 4.054], [7.103, 0.666, 6.785], [4.365, 3.052, 5.688], [3.344, 10.609, 0.674], [2.217, 9.523, 9.821], [10.889, 0.688, 6.558], [7.073, 2.801, 4.104], [1.849, 5.158, 4.599], [0.439, 2.017, 4.329], [1.107, 7.478, 6.138], [10.148, 11.28, 9.613], [10.524, 10.391, 2.053], [6.138, 1.461, 2.173], [4.79, 11.088, 6.473], [2.977, 7.116, 3.747], [5.388, 4.983, 1.833], [3.565, 3.096, 1.75], [2.191, 2.139, 7.713], [10.957, 5.713, 5.497], [9.662, 7.977, 6.981], [6.478, 9.823, 5.218], [0.775, 10.886, 9.844], [0.885, 11.259, 2.607], [2.145, 1.974, 11.524], [0.637, 9.738, 0.735], [1.218, 3.873, 10.504], [8.112, 0.5, 4.139], [4.052, 6.318, 1.531], [4.999, 1.647, 8.319], [11.51, 8.842, 10.199], [0.395, 8.972, 7.891], [3.541, 2.403, 10.023], [9.037, 11.24, 7.519], [1.964, 1.377, 2.283], [2.673, 8.78, 2.022]], "Si": [[10.64, 7.801, 10.802], [1.112, 6.309, 0.974], [7.54, 9.061, 5.916], [3.84, 10.431, 7.408], [5.938, 1.757, 9.463], [10.034, 8.35, 2.22], [0.066, 10.927, 1.42], [0.859, 7.594, 7.602], [8.098, 3.469, 10.75], [11.418, 3.191, 4.83], [10.841, 5.066, 6.843], [9.259, 1.33, 3.697], [7.205, 1.772, 1.182], [3.485, 6.355, 0.166], [8.067, 0.515, 7.918], [10.059, 2.498, 9.53], [3.185, 5.777, 7.492], [8.224, 9.752, 0.103], [0.568, 4.12, 2.053], [3.781, 9.244, 1.126], [4.983, 4.177, 6.437], [3.463, 3.846, 9.75], [8.432, 6.92, 0.991], [0.184, 7.382, 3.074], [3.187, 5.776, 4.33], [5.904, 4.94, 0.454], [9.096, 8.6, 8.216], [11.423, 0.064, 10.134], [9.834, 5.784, 8.947], [7.965, 0.348, 11.119], [1.012, 2.853, 8.267], [7.928, 3.608, 7.806], [8.466, 4.033, 1.914], [10.249, 2.03, 6.64], [0.676, 2.017, 11.38], [1.053, 5.915, 9.497], [7.461, 7.275, 10.096], [10.327, 5.574, 2.928], [10.687, 4.825, 11.581], [5.302, 7.368, 5.729], [7.125, 9.411, 2.189], [6.437, 10.108, 9.212], [8.0, 3.7, 4.859], [3.306, 8.523, 9.66], [2.417, 2.748, 2.629], [7.544, 6.604, 3.814], [5.615, 5.032, 9.297], [7.5, 5.933, 6.923], [5.762, 8.177, 0.07], [5.785, 8.102, 7.852], [10.152, 1.896, 0.681]]}}, "notes_on_the_results": {"known_limit": "A later test found that the cells of amorphous Si₃₉H₃₅C₂₆ at 1.929 g/cm³ (a packing of 86) have partly unmixed. On average, H is 56% of the atoms in a cell's richer half and 18% in the other, where a random mix would give about 42% and 28%. The means over the cells may therefore depend on their size, and needn't be a uniform film's. "}, "run_times": ["melt and quenches on learned NEPs in LAMMPS, and an anneal on PET-MAD-S 1.6, 6 runs (131 to 133 atoms): 4,793 to 5,699 s each on 4 vCPUs (AMD EPYC, Intel Xeon).", "r²SCAN+rVV10 relaxation in VASP, 4 runs (131 to 133 atoms): 672 to 1,154 s each on 16 vCPUs (AMD EPYC, Intel Xeon).", "r²SCAN response to a field in VASP, 3 runs (131 to 133 atoms): 1,129 to 3,469 s each on 16 vCPUs (AMD EPYC, Intel Xeon).", "r²SCAN response to a field in VASP (again, by damped steps, as the Born charges had missed their sum rule) (131 atoms): 6,386 s on 16 vCPUs (AMD EPYC).", "r²SCAN+rVV10 force constants in VASP, 3 runs (131 to 133 atoms): 569 to 1,145 s each on 16 vCPUs (AMD EPYC).", "r²SCAN+rVV10 elastic constants in VASP, 4 runs (131 to 133 atoms): 905 to 1,471 s each on 16 vCPUs (AMD EPYC, Intel Xeon).", "HSE06 levels in VASP, 3 runs (131 to 133 atoms): 108 to 186 s each on 16 vCPUs (AMD EPYC).", "r²SCAN optical spectrum in VASP, 3 runs (131 to 133 atoms): 529 to 906 s each on 16 vCPUs (AMD EPYC, Intel Xeon)."]}